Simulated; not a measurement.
{"property": "core-level binding energies and their shifts (XPS)", "surface": "α-cristobalite SiO₂(101) with 4.9 single silanols per nm²", "species": "What this step leaves on the surface.", "step": "Inhibitor's displacement, on α-cristobalite SiO₂(101) with 4.9 single silanols per nm²: first SiMe₃(NMe₂) binds at O–H and loses NMe₂ as HNMe₂; and in this step SiCl₄ displaces the grafted silyl group, which leaves with Cl", "equation": "O–SiMe₃* + SiCl₄ → O–SiCl₃* + SiMe₃Cl", "notation": "A star marks what is bound to the surface. The atoms before a grafted atom count the surface's hydrogens that its ligands have taken, and it may be bonded to more. Me is methyl and NMe₂ is dimethylamido.", "molecules": ["SiMe₃(NMe₂), (dimethylamino)trimethylsilane (DMATMS)", "SiCl₄, silicon tetrachloride"], "structure_from": "r²SCAN+rVV10 in our DFT code relaxed it, after a search with a learned potential. In that functional the step's energy is -0.18 eV, where a negative one is downhill. That doesn't show that the step occurs, and the product may have lower forms.", "series": ["Core levels after a step on α-cristobalite SiO₂(101) with 4.9 single silanols per nm²: first SiMe₃(NMe₂) binds at O–H and loses NMe₂ as HNMe₂; and in this step MCl₄ displaces the grafted silyl group, which leaves with Cl, changing the central atom M", "Core levels after a step on α-cristobalite SiO₂(101) with 4.9 single silanols per nm²: first SiMe₃(NMe₂) binds at O–H and loses NMe₂ as HNMe₂; and in this step a precursor of Si displaces the grafted silyl group, which leaves with Cl, changing the rest of the precursor"], "slab": "The slab was cut from the bulk crystal, with two sheets of tetrahedra. Its lowest layers are held at the bulk's places, and their cut bonds are capped with H. Its top was annealed with the learned potential PET-MAD-S 1.6, and r²SCAN+rVV10 then chose among several forms. Here its cell has 64 O, 33 Si, 15 H and 3 Cl in all, on 1.63 nm², which makes 0.61 of the added species per nm².", "definition": "A binding energy is the energy that takes one electron out of that atom's core shell, with the other electrons relaxed and the nuclei held, as in the main line of an X-ray photoelectron spectrum (XPS). It counts from the clean face's vacuum level, with the substrate's own lines held where they are on the clean face, as spectra are aligned in practice. A measured spectrum counts from the sample's Fermi level, and so lies several eV lower, so it's the distances between the lines here, the substrate's included, that compare with one. A shift is this line less the other, so that a positive one is a higher binding energy. Its initial-state part is the change in the depth of the shell's Kohn–Sham level without a hole, and its final-state part is the rest, which is negative where the hole is better screened. Satellites, multiplets and vibrations are left out.", "method": "Plane-wave PAW DFT in VASP 6.6.1, in r²SCAN, HSE06 and PBEsol, all on that one structure, with a cutoff of 450 eV, real-space projectors, Gaussian smearing of 0.05 eV, the Γ point, and the Coulomb kernel cut off across the vacuum. The PAW files are O, Si_GW, H and Cl_GW. Each energy is the difference of two self-consistent total energies, with and without the hole (ΔSCF). The hole is spherical and has no spin, and the rest of the core is frozen. The runs have no spin. The electron leaves the slab. Our own classical correction turns the thin slab, with a hole in every cell, into a thick solid with one hole. It treats the hole as a charge in a layered dielectric (after Komsa and Pasquarello, Phys. Rev. Lett. 110, 095505, 2013), whose permittivity is the slab's own answer to a field in r²SCAN. With a hole the bands' fillings are held, with few or no empty bands, so VASP's warnings of too few bands and of their order are expected. The energy is minimised until a step gains under 3 meV, or for at most 16 steps (twice, if those still gain over 30), in PBEsol from the ground state's orbitals, and then in each other functional from the last one's. That aims at the state which grows out of the ground state, though where the hole pulls an empty level down, electrons can drift into it. Charges are Bader's, from critic2, and count the hole's own. They're only a rough guide to a shift, since a hole makes its atom's basin swell, and the border between two atoms of one element moves easily. So a species' gain of Bader electrons overstates what the hole draws from the slab, most of all where its atom is bonded to the surface. A bond here is a distance within about 0.4 Å of the sum of two covalent radii. For H that is 0.3 Å, so a line's fragment may be named without an H that bridges to the surface.", "scale": "The calculation gives only differences, so each functional is made to match one measured line of each element, which no shift depends on: Si 2p3/2 at 107.1 eV in SiH4 gas (our estimate from the 107.3 eV that Ozaki et al., 2016 give for Si 2p, which we take for the doublet's centre); Cl 2p3/2 at 207.39 eV in HCl gas (as given by Beach, 1985); O 1s at 539.9 eV in H2O gas (as given by Ozaki et al., 2016).", "known_errors": "Our lab check was on OH, water and small molecules on oxides, half of them on TiO₂. r²SCAN missed 14 measured shifts between two lines of one element in one sample by 0.30 eV on average, or 11% of their mean size (HSE06 by 0.31 eV and PBEsol by 0.29 eV), and by 1.1 at most, and had the right sign in 14 of the 14 of 0.2 eV or more. It missed 4 distances between lines of unlike elements by 0.34 eV on average, or 0.16% (HSE06 by 0.26 eV and PBEsol by 0.53 eV), and by 0.5 at most. That met our own marks. It had no case like this one, with such a species on this sort of substrate, so these values' errors may be larger. On the molecules by which we chose the PAW files, r²SCAN's shifts differed on average from those of all-electron PySCF, whose whole core relaxes, by 0.18 eV for Si (7%; 6 molecules; 0.11 eV in the final-state part alone), 0.09 eV for Cl (3%; 7 molecules; 0.03 eV in the final-state part alone) and 0.03 eV for O (2%; 8 molecules; 0.05 eV in the final-state part alone). In tests on a few insulators and semiconductors, a line moved by 0.03 eV on average and 0.16 at most with the holes twice as far apart, at the same coverage (21 holes, in PBEsol); by 0.03 eV on average and 0.10 at most with a thicker slab (9 holes, in PBEsol); by 0.01 eV on average and 0.08 at most with a finer k-mesh (15 holes, in PBEsol); by 0.03 eV on average and 0.13 at most with a cutoff of 600 eV and exact projectors (9 holes, in r²SCAN). Between our thin slabs of one compound, the distance of the substrate's own lines from each other varies by up to about 0.4 eV (0.7 in SrTiO₃). No shift of a surface species from a free molecule was checked against measurements, and such a one also has the error of the face's vacuum level. The lines are for this coverage, and include the field of the species in the other cells. In three PBEsol tests outside metals, a quarter of the coverage moved a line by 0.14 to 0.37 eV, or 14 to 27% of the species' change to the vacuum level. A line also depends on its structure: bonds 0.02 Å shorter moved one molecule's Hf 4f by 0.22 eV.", "substrate": {"about": "Its own lines are of a hole on one atom near the clean slab's middle, which is only 4 Å under its outermost atoms, moved by their initial-state shifts to the mean of that element's atoms there.", "binding_energy_eV": {"Si 2p3/2": {"r²SCAN": 108.64, "HSE06": 108.69, "PBEsol": 108.4}, "O 1s": {"r²SCAN": 537.97, "HSE06": 537.95, "PBEsol": 537.94}}, "electronic_permittivity_in_the_slab's_middle_in_r²SCAN": 2.2, "change_of_the_vacuum_level_from_the_clean_face's_in_r²SCAN_eV": -0.1}, "lines": [{"line": "Si 2p3/2", "atom": "Si1", "which_is": "Si in Cl3Si, bonded to 3 Cl, and to O of the surface", "atoms_like_it_with_itself": 1, "bond_lengths_ang": {"Cl": [2.02, 2.03, 2.03], "surface O": [1.6]}, "height_over_the_clean_face's_outermost_heavy_atom_ang": 1.2, "binding_energy_eV": {"r²SCAN": 109.59, "HSE06": 109.66, "PBEsol": 109.33}, "shifts": [{"from": "the substrate's own line", "eV": {"r²SCAN": 0.94, "HSE06": 0.97, "PBEsol": 0.93}, "initial-state_part_in_r²SCAN_eV": 1.31, "final-state_part_in_r²SCAN_eV": -0.37}, {"from": "free SiCl4's Si bonded to 4 Cl", "eV": {"r²SCAN": -0.61, "HSE06": -0.62, "PBEsol": -0.66}, "initial-state_part_in_r²SCAN_eV": -0.13, "final-state_part_in_r²SCAN_eV": -0.48}], "in_r²SCAN": {"bader_charge_without_and_with_the_hole_e": [3.01, 2.68], "species'_gain_of_bader_electrons_with_the_hole": 0.22, "correction_for_the_hole's_images_already_included_eV": 2.2}}, {"line": "Cl 2p3/2", "atom": "Cl2", "which_is": "Cl in Cl3Si, bonded to Si", "atoms_like_it_with_itself": 3, "bond_lengths_ang": {"Si": [2.03]}, "height_over_the_clean_face's_outermost_heavy_atom_ang": 1.8, "binding_energy_eV": {"r²SCAN": 206.24, "HSE06": 206.25, "PBEsol": 206.18}, "shifts": [{"from": "free SiCl4's Cl bonded to Si", "eV": {"r²SCAN": -0.47, "HSE06": -0.47, "PBEsol": -0.52}, "initial-state_part_in_r²SCAN_eV": 0.12, "final-state_part_in_r²SCAN_eV": -0.59}], "in_r²SCAN": {"bader_charge_without_and_with_the_hole_e": [-0.74, 0.04], "species'_gain_of_bader_electrons_with_the_hole": 0.09, "range_of_the_like_atoms'_initial-state_shifts_from_this_one_eV": [-0.08, 0.08], "correction_for_the_hole's_images_already_included_eV": 2.23}}, {"line": "O 1s", "atom": "O3", "which_is": "surface O bonded to Si, and to Si of the species", "atoms_like_it_with_itself": 1, "bond_lengths_ang": {"Si": [1.63], "species Si": [1.6]}, "height_over_the_clean_face's_outermost_heavy_atom_ang": -0.4, "binding_energy_eV": {"r²SCAN": 538.43, "HSE06": 538.4, "PBEsol": 538.39}, "shifts": [{"from": "the substrate's own line", "eV": {"r²SCAN": 0.45, "HSE06": 0.44, "PBEsol": 0.45}, "initial-state_part_in_r²SCAN_eV": 0.55, "final-state_part_in_r²SCAN_eV": -0.1}], "in_r²SCAN": {"bader_charge_without_and_with_the_hole_e": [-1.62, -0.92], "correction_for_the_hole's_images_already_included_eV": 2.08}}], "agreement_of_the_functionals": {"shifts_whose_sign_they_agree_on": 4, "shifts_whose_sign_they_disagree_on": 0, "their_mean_span": "0.04 eV, or 6% of the shifts' mean size"}, "clean_face's_top_atoms'_binding_energies_in_r²SCAN_eV": ["O bonded to H and Si, 0.3 Å deep: 538.52", "Si bonded to 4 O, 1.4 Å deep: 108.74", "O bonded to 2 Si, 1.3 Å deep: 538.13", "Si bonded to 4 O, 1.8 Å deep: 108.64", "O bonded to 2 Si, 1.9 Å deep: 538.04", "Si bonded to 4 O, 2.3 Å deep: 108.73", "O bonded to 2 Si, 2.9 Å deep: 537.98", "Si bonded to 4 O, 2.9 Å deep: 108.63"], "structure": {"about": "In Å, with z along the outward normal. The atoms with lines are numbered, and the rest of the species and the slab's nearest atoms follow.", "cell_ang": [[12.857, 0.0, 0.0], [-2.052, 12.692, 0.0], [0.0, 0.0, 21.0]], "atoms": ["Si1 0.00 0.00 0.00", "Cl2 0.74 -1.80 0.56", "O3 0.19 0.22 -1.57", "Cl 1.00 1.47 0.97", "Cl -1.96 0.10 0.47", "Si 0.05 -0.44 -3.05", "H 0.42 3.26 -0.66", "O 0.64 0.65 -4.08", "O 0.89 -1.81 -3.10", "O -1.48 -0.81 -3.38", "Si 1.42 2.07 -4.06", "O 2.59 2.08 -2.94", "O -0.22 3.81 -1.13", "H 3.63 -3.25 -0.78", "O -2.79 1.40 -3.10", "O 3.73 0.52 -1.14"]}, "run_times": ["the ground state of a slab in VASP, in PBEsol and then r²SCAN and then HSE06, with its answer to a field (115 atoms): 1,078 s on 16 vCPUs (AMD EPYC).", "a core hole of a slab in VASP, in PBEsol and then r²SCAN and then HSE06, 3 runs (115 atoms): 768 to 1,326 s each on 16 vCPUs (AMD EPYC, Intel Xeon)."]}